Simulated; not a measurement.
{"material": "MoSi₂ on Ga₂AsP(110)", "family": "semiconductors under one contact", "design": {"semiconductor": "Ga2AsP", "face": "(110)", "contact": "MoSi2"}, "name": "MoSi₂ on Ga₂AsP(110)", "semiconductor": "Ga2AsP", "semiconductor_face": "(110)", "contact": "MoSi2", "contact_structure": "MoSi₂ type", "contact_space_group": "I4/mmm", "spin": "none, so any magnetic order is left out", "terminating_element": null, "segregated_element": null, "method": "Periodic cells of alternating semiconductor and contact, each with two interfaces and its own orientation of the contact, which takes the strain. The learned potential PET-MAD chose each cell's endings and arrangement. Our DFT code then relaxed all but the semiconductor's middle in r²SCAN (PAW, 480 eV). A barrier joins r²SCAN's Fermi level to the bulk's HSE06 band edges through the electrostatic potential in that middle, with spin–orbit coupling in the valence edge. It and the interface energy are means of the cell's two interfaces. The interface energy is against the bulk semiconductor and the strained contact, whose strain energy is the learned potential's, at the chemical potentials given, and against the pure element for any added atoms. A relaxation has settled once its forces are under 0.12 eV/Å and the next step promises under 0.03 eV, or once they are under 0.35 eV/Å and two steps have gained under 0.03 eV.", "check_against_measurements": {"summary": "The calculated electron barriers were compared with 84 published values, for cleanly laid metals and a few silicides on 16 semiconductors, and their difference between two semiconductors under one contact was 0.42 eV off (root mean square), or 0.38 eV without two partly finished cases. Diamond, SiC, GaN and ZnO were then set aside, as their barriers had been 0.6 to 1.2 eV off in separate checks of changing the contact, and on the other eleven it was 0.30 eV off, against 0.58 eV for predicting none, with barriers that were 0.16 eV too low on average, and nearly 0.4 eV on ZnS, ZnTe and CdTe. The difference between two contacts on one III–V crystal was worse than predicting none, and so was that between two nitrides or other such compounds on Si or Ge. On Ge, counting a later comparison, six of the seven contacts that were calculated under 0.35 eV measure 0.49 to 0.60. The ordered alloys, InAs, GaSb, AlSb, AlP, BP, BAs, BeTe, CdSe, the polar faces of CdS, compound contacts on any of these but Si and Ge, hole barriers, interface energies and the effect of changing the face are unchecked.", "properties": {"electron barrier": {"bar": "missed, with an error in a change of 0.42 eV, against a bar of 0.40 and 1.50 for predicting no change, once two partly finished cases are counted", "least_change_taken_as_resolved": "0.45 eV"}}, "failed": {"a barrier's change between two contacts on one III–V crystal": "an error in a change of 0.22 eV, against a bar of 0.40 and 0.17 for predicting no change", "a barrier's change between two nitrides or other such compounds on Si or Ge": "an error in a change of 0.36 eV, against a bar of 0.40 and 0.26 for predicting no change"}}, "notes": ["arsenic's chemical potential is against its layers as r²SCAN relaxed them, which lie much further apart than in grey arsenic", "every interface is clean and at 0 K; the search lets the outer 3 to 4 Å of each crystal mix, which for a reactive metal can take up most or all of the contact, as that may be only 11 Å thick", "the search is short and can miss the lowest arrangement, and the barriers have no image lowering or band bending", "the k-mesh is shifted to leave out the zone's centre, so states at a band's very edge aren't sampled; a negative barrier means that the Fermi level lies in the band, and its size is rough", "VASP supplied the band edges' small steps from the k-mesh to the true extrema, and the spin–orbit shift", "Ga₂AsP is an ordered crystal, which stands for the alloy with equal parts"], "electron_barrier_eV": 1.13, "hole_barrier_eV": 0.68, "hse06_band_gap_eV": 1.81, "interface_energy_J_per_m2": 1.9, "values_are": "means over the cells", "cells_without_a_result": 0, "barrier_standard_error_eV": 0.1, "barrier_standard_error_is": "from the 0.14 eV by which such a contact's cells usually scatter", "chemical_potentials_against_the_elements_eV": {"Ga": -0.32, "As": -0.64, "P": -0.64, "Mo": -0.71, "Si": -0.35}, "cells": [{"contact_face": "(110)", "contact_strains_percent": [0.3, -1.5], "area_angstrom2": 87.4, "formula": "As28Ga60Mo30P32Si60", "electron_barrier_eV": 1.18, "hole_barrier_eV": 0.63, "interface_energy_J_per_m2": 1.96, "k_mesh": [4, 2, 1], "largest_force_eV_per_angstrom": 0.051, "relaxation_settled": true, "thickest_mixed_layer_angstrom": 0.0, "contact_atoms": 90, "contact_atoms_over_3.6_angstrom_from_the_semiconductors": 60, "structure_from_the_learned_potential": {"lattice_angstrom": [[-7.861, 0.0, 0.0], [-3.93, -11.122, 0.0], [-2.0, -3.369, 43.414]], "species": ["Si", "Si", "Si", "Si", "Si", "Si", "Mo", "Si", "Si", "Si", "Si", "Mo", "Mo", "Mo", "Mo", "Si", "Si", "Mo", "Mo", "Mo", "Si", "Si", "Mo", "Si", "Si", "Si", "Si", "Si", "Mo", "Si", "P", "Ga", "P", "P", "Ga", "P", "Ga", "Ga", "As", "Ga", "Ga", "Ga", "As", "As", "Ga", "As", "P", "P", "P", "P", "Ga", "Ga", "Ga", "Ga", "Ga", "Ga", "Ga", "Ga", "As", "As", "As", "As", "Ga", "P", "Ga", "P", "Ga", "P", "Ga", "P", "As", "Ga", "As", "Ga", "As", "Ga", "As", "Ga", "Ga", "P", "Ga", "P", "Ga", "P", "Ga", "P", "As", "Ga", "As", "Ga", "As", "Ga", "As", "Ga", "Ga", "P", "Ga", "P", "Ga", "P", "Ga", "P", "As", "Ga", "As", "Ga", "As", "Ga", "As", "Ga", "Ga", "P", "Ga", "P", "Ga", "P", "Ga", "P", "As", "As", "As", "As", "Ga", "Ga", "Ga", "Ga", "Ga", "Ga", "Ga", "Ga", "P", "P", "P", "P", "As", "Ga", "As", "As", "Ga", "Ga", "Ga", "As", "Ga", "Ga", "P", "P", "Ga", "P", "Ga", "P", "Si", "Mo", "Si", "Si", "Si", "Si", "Si", "Mo", "Si", "Si", "Mo", "Mo", "Si", "Mo", "Si", "Mo", "Mo", "Mo", "Mo", "Si", "Si", "Si", "Si", "Mo", "Si", "Si", "Si", "Si", "Si", "Si", "Si", "Si", "Si", "Si", "Si", "Mo", "Mo", "Mo", "Mo", "Mo", "Si", "Si", "Si", "Si", "Si", "Si", "Si", "Si", "Si", "Si", "Mo", "Mo", "Mo", "Mo", "Mo", "Si", "Si", "Si", "Si", "Si"], "cartesian_positions_angstrom": [[-4.52, -5.576, -18.324], [-4.515, -1.117, -18.315], [-9.748, -9.997, -18.301], [-8.442, -7.791, -18.297], [-9.734, -5.553, -18.298], [-8.438, -3.342, -18.298], [-3.195, -7.783, -18.333], [-5.805, -3.323, -18.299], [-1.879, -1.098, -18.284], [-5.815, -7.785, -18.284], [-4.524, -10.02, -18.28], [-3.202, -3.315, -18.328], [-7.118, -1.131, -18.306], [-7.134, -5.573, -18.311], [-7.14, -10.009, -18.295], [-3.808, -4.454, -16.171], [-3.854, -0.036, -16.116], [-5.127, -6.626, -16.125], [-9.158, -8.931, -16.088], [-9.088, -4.44, -16.093], [-3.877, -8.831, -16.086], [-6.497, -0.026, -16.093], [-1.217, 0.006, -16.078], [-6.494, -4.456, -16.09], [-2.542, -6.711, -16.042], [-7.802, -2.204, -16.014], [-2.545, -2.238, -16.005], [-7.761, -6.706, -15.993], [-5.172, -2.278, -15.972], [-6.502, -8.838, -15.809], [-6.156, -9.998, -13.852], [-7.655, -5.229, -13.775], [-5.682, -3.772, -13.725], [-9.802, -9.632, -13.722], [-7.8, 0.061, -13.747], [-2.005, -4.332, -13.698], [-4.098, -5.608, -13.72], [-4.254, -0.19, -13.606], [-7.75, -6.923, -11.973], [-5.861, -8.473, -11.857], [-1.943, -2.859, -11.849], [-9.766, -8.313, -11.811], [-7.879, -1.368, -11.791], [-3.945, -7.01, -11.754], [-5.91, -2.762, -11.643], [-3.908, -1.461, -11.624], [-1.945, -4.21, -9.868], [-9.801, -9.696, -9.843], [-5.894, -9.722, -9.829], [-5.913, -4.195, -9.779], [-7.841, -5.564, -9.893], [-7.852, 0.081, -9.833], [-3.939, -5.52, -9.817], [-3.915, 0.073, -9.761], [-1.949, -2.842, -7.892], [-5.888, -8.368, -7.862], [-9.821, -8.392, -7.856], [-5.897, -2.827, -7.837], [-7.862, -6.956, -7.89], [-7.855, -1.381, -7.878], [-3.918, -6.947, -7.848], [-3.919, -1.404, -7.837], [-7.861, -5.523, -5.906], [-9.824, -9.738, -5.896], [-3.924, -5.508, -5.887], [-5.893, -9.73, -5.904], [-7.854, -11.078, -5.885], [-5.897, -4.177, -5.885], [-3.932, -11.08, -5.897], [-1.957, -4.168, -5.908], [-7.861, -6.951, -3.931], [-9.826, -8.391, -3.931], [-3.93, -6.951, -3.931], [-5.896, -8.391, -3.931], [-3.93, -1.39, -3.931], [-5.896, -2.83, -3.931], [-7.861, -1.39, -3.931], [-1.965, -2.83, -3.931], [-7.861, -5.512, -1.965], [-9.826, -9.732, -1.965], [-3.93, -5.512, -1.965], [-5.896, -9.732, -1.965], [-7.861, -11.073, -1.965], [-5.896, -4.171, -1.965], [-3.93, -11.073, -1.965], [-1.965, -4.171, -1.965], [-7.861, -6.951, 0.0], [-9.826, -8.391, 0.0], [-3.93, -6.951, 0.0], [-5.896, -8.391, 0.0], [-3.93, -1.39, 0.0], [-5.896, -2.83, 0.0], [-7.861, -1.39, 0.0], [-1.965, -2.83, 0.0], [-7.861, -5.512, 1.965], [-9.826, -9.732, 1.965], [-3.93, -5.512, 1.965], [-5.896, -9.732, 1.965], [-7.861, -11.073, 1.965], [-5.896, -4.171, 1.965], [-3.93, -11.073, 1.965], [-1.965, -4.171, 1.965], [-7.861, -6.951, 3.931], [-9.826, -8.391, 3.931], [-3.93, -6.951, 3.931], [-5.896, -8.391, 3.931], [-3.93, -1.39, 3.931], [-5.896, -2.83, 3.931], [-7.861, -1.39, 3.931], [-1.965, -2.83, 3.931], [-7.867, -5.526, 5.908], [-9.83, -9.742, 5.893], [-3.93, -5.512, 5.89], [-5.9, -9.734, 5.901], [-7.86, -11.082, 5.888], [-5.904, -4.18, 5.883], [-3.938, -11.084, 5.899], [-1.964, -4.171, 5.905], [-3.931, -1.409, 7.84], [-3.93, -6.953, 7.85], [-7.867, -1.387, 7.879], [-7.874, -6.963, 7.89], [-5.909, -2.834, 7.836], [-9.833, -8.398, 7.852], [-5.899, -8.375, 7.86], [-1.961, -2.848, 7.89], [-3.932, 0.066, 9.766], [-3.957, -5.531, 9.822], [-7.87, 0.074, 9.834], [-7.857, -5.576, 9.894], [-5.93, -4.206, 9.775], [-5.911, -9.728, 9.828], [-9.818, -9.704, 9.839], [-1.962, -4.221, 9.862], [-3.93, -1.475, 11.626], [-5.934, -2.774, 11.638], [-3.967, -7.019, 11.764], [-7.901, -1.379, 11.789], [-9.79, -8.326, 11.809], [-1.963, -2.87, 11.84], [-5.882, -8.483, 11.859], [-7.774, -6.936, 11.972], [-4.266, -0.202, 13.603], [-4.132, -5.614, 13.724], [-2.037, -4.333, 13.697], [-9.824, -9.654, 13.716], [-7.824, 0.041, 13.748], [-5.719, -3.787, 13.716], [-7.693, -5.239, 13.768], [-6.174, -10.011, 13.847], [-6.529, -8.862, 15.812], [-5.203, -2.306, 15.97], [-7.792, -6.731, 15.988], [-2.575, -2.266, 16.002], [-7.834, -2.232, 16.014], [-2.569, -6.74, 16.044], [-6.521, -4.489, 16.085], [-1.248, -0.022, 16.074], [-6.527, -0.054, 16.092], [-3.906, -8.86, 16.089], [-9.117, -4.468, 16.088], [-9.187, -8.957, 16.085], [-3.888, -0.064, 16.111], [-5.153, -6.652, 16.123], [-3.839, -4.486, 16.172], [-7.172, -10.038, 18.289], [-7.166, -5.602, 18.309], [-7.151, -1.16, 18.304], [-3.235, -3.344, 18.326], [-4.557, -10.051, 18.279], [-5.846, -7.813, 18.279], [-1.912, -1.128, 18.283], [-5.837, -3.352, 18.295], [-3.227, -7.813, 18.331], [-8.471, -3.371, 18.296], [-8.474, -7.819, 18.294], [-9.766, -5.581, 18.295], [-9.78, -10.026, 18.299], [-4.548, -1.148, 18.313], [-4.552, -5.605, 18.322], [-3.878, -0.012, 20.56], [-7.81, -2.244, 20.576], [-7.81, -6.693, 20.571], [-3.877, -4.462, 20.576], [-3.882, -8.918, 20.569], [-5.199, -2.253, 20.577], [-9.13, -4.475, 20.577], [-9.129, -8.929, 20.577], [-5.2, -6.701, 20.574], [-1.267, -0.03, 20.568], [-6.517, -8.934, 20.563], [-6.514, -0.038, 20.571], [-6.514, -4.484, 20.574], [-2.582, -2.257, 20.582], [-2.583, -6.71, 20.575], [-9.777, -10.031, 22.838], [-1.917, -1.132, 22.844], [-9.775, -5.581, 22.835], [-5.842, -3.348, 22.852], [-5.844, -7.802, 22.835], [-7.166, -1.144, 22.834], [-3.232, -3.367, 22.845], [-3.236, -7.813, 22.835], [-7.166, -5.59, 22.838], [-7.166, -10.04, 22.835], [-8.482, -7.824, 22.84], [-4.549, -10.048, 22.835], [-8.48, -3.375, 22.841], [-4.551, -1.148, 22.847], [-4.547, -5.595, 22.836]]}, "structure_relaxed_in_r2scan": {"lattice_angstrom": [[-7.861, 0.0, 0.0], [-3.93, -11.122, 0.0], [-2.01, -3.37, 43.408]], "species": ["Si", "Si", "Si", "Si", "Si", "Si", "Mo", "Si", "Si", "Si", "Si", "Mo", "Mo", "Mo", "Mo", "Si", "Si", "Mo", "Mo", "Mo", "Si", "Si", "Mo", "Si", "Si", "Si", "Si", "Si", "Mo", "Si", "P", "Ga", "P", "P", "Ga", "P", "Ga", "Ga", "As", "Ga", "Ga", "Ga", "As", "As", "Ga", "As", "P", "P", "P", "P", "Ga", "Ga", "Ga", "Ga", "Ga", "Ga", "Ga", "Ga", "As", "As", "As", "As", "Ga", "P", "Ga", "P", "Ga", "P", "Ga", "P", "As", "Ga", "As", "Ga", "As", "Ga", "As", "Ga", "Ga", "P", "Ga", "P", "Ga", "P", "Ga", "P", "As", "Ga", "As", "Ga", "As", "Ga", "As", "Ga", "Ga", "P", "Ga", "P", "Ga", "P", "Ga", "P", "As", "Ga", "As", "Ga", "As", "Ga", "As", "Ga", "Ga", "P", "Ga", "P", "Ga", "P", "Ga", "P", "As", "As", "As", "As", "Ga", "Ga", "Ga", "Ga", "Ga", "Ga", "Ga", "Ga", "P", "P", "P", "P", "As", "Ga", "As", "As", "Ga", "Ga", "Ga", "As", "Ga", "Ga", "P", "P", "Ga", "P", "Ga", "P", "Si", "Mo", "Si", "Si", "Si", "Si", "Si", "Mo", "Si", "Si", "Mo", "Mo", "Si", "Mo", "Si", "Mo", "Mo", "Mo", "Mo", "Si", "Si", "Si", "Si", "Mo", "Si", "Si", "Si", "Si", "Si", "Si", "Si", "Si", "Si", "Si", "Si", "Mo", "Mo", "Mo", "Mo", "Mo", "Si", "Si", "Si", "Si", "Si", "Si", "Si", "Si", "Si", "Si", "Mo", "Mo", "Mo", "Mo", "Mo", "Si", "Si", "Si", "Si", "Si"], "cartesian_positions_angstrom": [[-4.482, -5.563, -18.314], [-4.482, -1.112, -18.292], [-9.721, -9.979, -18.298], [-8.412, -7.78, -18.29], [-9.697, -5.536, -18.295], [-8.405, -3.33, -18.294], [-3.166, -7.768, -18.35], [-5.765, -3.306, -18.282], [-1.84, -1.085, -18.28], [-5.771, -7.774, -18.291], [-4.491, -10.008, -18.278], [-3.164, -3.304, -18.318], [-7.08, -1.118, -18.312], [-7.093, -5.556, -18.299], [-7.099, -9.985, -18.297], [-3.774, -4.446, -16.134], [-3.843, 0.001, -16.107], [-5.085, -6.619, -16.127], [-9.138, -8.909, -16.119], [-9.05, -4.432, -16.1], [-3.849, -8.83, -16.079], [-6.485, 0.002, -16.07], [-1.186, 0.017, -16.077], [-6.45, -4.422, -16.046], [-2.52, -6.695, -16.082], [-7.755, -2.193, -16.04], [-2.512, -2.206, -15.999], [-7.724, -6.699, -15.982], [-5.13, -2.225, -15.94], [-6.483, -8.797, -15.787], [-6.237, -10.044, -13.884], [-7.694, -5.224, -13.796], [-5.707, -3.752, -13.715], [-9.816, -9.616, -13.741], [-7.854, 0.173, -13.711], [-2.086, -4.329, -13.738], [-4.175, -5.621, -13.727], [-4.393, -0.312, -13.667], [-7.771, -6.914, -11.96], [-5.891, -8.507, -11.866], [-1.958, -2.885, -11.855], [-9.782, -8.325, -11.806], [-7.911, -1.348, -11.807], [-3.972, -7.02, -11.772], [-5.938, -2.741, -11.62], [-3.915, -1.461, -11.627], [-1.959, -4.217, -9.871], [-9.823, -9.698, -9.835], [-5.918, -9.724, -9.822], [-5.925, -4.195, -9.777], [-7.852, -5.561, -9.885], [-7.878, 0.08, -9.836], [-3.956, -5.53, -9.832], [-3.94, 0.073, -9.766], [-1.96, -2.849, -7.897], [-5.899, -8.37, -7.86], [-9.836, -8.396, -7.852], [-5.907, -2.831, -7.836], [-7.874, -6.96, -7.885], [-7.866, -1.384, -7.879], [-3.932, -6.946, -7.852], [-3.932, -1.407, -7.841], [-7.868, -5.519, -5.909], [-9.829, -9.741, -5.893], [-3.93, -5.508, -5.891], [-5.898, -9.731, -5.902], [-7.858, -11.078, -5.89], [-5.902, -4.177, -5.884], [-3.938, -11.08, -5.901], [-1.964, -4.168, -5.907], [-7.861, -6.951, -3.931], [-9.826, -8.391, -3.931], [-3.93, -6.951, -3.931], [-5.896, -8.391, -3.931], [-3.93, -1.39, -3.931], [-5.896, -2.83, -3.931], [-7.861, -1.39, -3.931], [-1.965, -2.83, -3.931], [-7.861, -5.512, -1.965], [-9.826, -9.732, -1.965], [-3.93, -5.512, -1.965], [-5.896, -9.732, -1.965], [-7.861, -11.073, -1.965], [-5.896, -4.171, -1.965], [-3.93, -11.073, -1.965], [-1.965, -4.171, -1.965], [-7.861, -6.951, 0.0], [-9.826, -8.391, 0.0], [-3.93, -6.951, 0.0], [-5.896, -8.391, 0.0], [-3.93, -1.39, 0.0], [-5.896, -2.83, 0.0], [-7.861, -1.39, 0.0], [-1.965, -2.83, 0.0], [-7.861, -5.512, 1.965], [-9.826, -9.732, 1.965], [-3.93, -5.512, 1.965], [-5.896, -9.732, 1.965], [-7.861, -11.073, 1.965], [-5.896, -4.171, 1.965], [-3.93, -11.073, 1.965], [-1.965, -4.171, 1.965], [-7.861, -6.951, 3.931], [-9.826, -8.391, 3.931], [-3.93, -6.951, 3.931], [-5.896, -8.391, 3.931], [-3.93, -1.39, 3.931], [-5.896, -2.83, 3.931], [-7.861, -1.39, 3.931], [-1.965, -2.83, 3.931], [-7.875, -5.521, 5.91], [-9.836, -9.744, 5.891], [-3.937, -5.51, 5.892], [-5.905, -9.734, 5.901], [-7.866, -11.081, 5.891], [-5.909, -4.18, 5.883], [-3.945, -11.082, 5.901], [-1.971, -4.17, 5.906], [-3.945, -1.414, 7.84], [-3.944, -6.953, 7.85], [-7.879, -1.39, 7.877], [-7.886, -6.966, 7.884], [-5.92, -2.838, 7.836], [-9.848, -8.402, 7.852], [-5.912, -8.377, 7.861], [-1.973, -2.855, 7.897], [-3.959, 0.065, 9.766], [-3.975, -5.538, 9.831], [-7.897, 0.072, 9.834], [-7.872, -5.571, 9.885], [-5.944, -4.205, 9.775], [-5.937, -9.733, 9.821], [-9.842, -9.706, 9.834], [-1.978, -4.227, 9.869], [-3.94, -1.473, 11.624], [-5.963, -2.754, 11.619], [-3.996, -7.03, 11.77], [-7.936, -1.362, 11.801], [-9.807, -8.337, 11.806], [-1.984, -2.895, 11.853], [-5.915, -8.517, 11.866], [-7.797, -6.926, 11.96], [-4.418, -0.316, 13.659], [-4.214, -5.631, 13.724], [-2.124, -4.34, 13.736], [-9.853, -9.633, 13.738], [-7.886, 0.15, 13.71], [-5.746, -3.765, 13.714], [-7.736, -5.232, 13.79], [-6.267, -10.059, 13.88], [-6.522, -8.824, 15.789], [-5.175, -2.26, 15.939], [-7.763, -6.725, 15.98], [-2.554, -2.24, 15.992], [-7.796, -2.224, 16.04], [-2.56, -6.724, 16.081], [-6.492, -4.458, 16.049], [-1.227, -0.014, 16.073], [-6.527, -0.028, 16.07], [-3.888, -8.859, 16.078], [-9.091, -4.462, 16.102], [-9.178, -8.938, 16.117], [-3.887, -0.033, 16.1], [-5.126, -6.648, 16.125], [-3.814, -4.476, 16.132], [-7.142, -10.016, 18.29], [-7.137, -5.587, 18.302], [-7.123, -1.15, 18.312], [-3.208, -3.335, 18.317], [-4.535, -10.04, 18.276], [-5.814, -7.804, 18.287], [-1.883, -1.117, 18.277], [-5.808, -3.337, 18.281], [-3.209, -7.798, 18.348], [-8.448, -3.362, 18.294], [-8.455, -7.811, 18.288], [-9.74, -5.568, 18.294], [-9.764, -10.01, 18.297], [-4.526, -1.143, 18.289], [-4.525, -5.594, 18.311], [-3.853, -0.006, 20.552], [-7.784, -2.235, 20.572], [-7.782, -6.683, 20.564], [-3.85, -4.455, 20.571], [-3.856, -8.91, 20.567], [-5.17, -2.244, 20.568], [-9.1, -4.466, 20.577], [-9.101, -8.918, 20.577], [-5.175, -6.689, 20.577], [-1.243, -0.021, 20.566], [-6.496, -8.927, 20.563], [-6.49, -0.028, 20.57], [-6.489, -4.476, 20.567], [-2.559, -2.25, 20.575], [-2.557, -6.699, 20.576], [-9.748, -10.02, 22.843], [-1.892, -1.124, 22.837], [-9.749, -5.572, 22.838], [-5.816, -3.343, 22.853], [-5.818, -7.794, 22.834], [-7.138, -1.134, 22.828], [-3.206, -3.358, 22.838], [-3.205, -7.803, 22.834], [-7.136, -5.579, 22.84], [-7.141, -10.028, 22.827], [-8.455, -7.814, 22.843], [-4.525, -10.037, 22.829], [-8.455, -3.365, 22.838], [-4.53, -1.141, 22.838], [-4.525, -5.586, 22.832]]}}, {"contact_face": "(110)", "contact_strains_percent": [0.5, -1.8], "area_angstrom2": 87.4, "formula": "As28Ga60Mo30P32Si60", "electron_barrier_eV": 1.07, "hole_barrier_eV": 0.74, "interface_energy_J_per_m2": 1.84, "rough_electron_barriers_at_the_semiconductors_upper_and_lower_faces_from_the_field_in_its_middle_eV": [1.24, 0.9], "k_mesh": [4, 2, 1], "largest_force_eV_per_angstrom": 0.046, "relaxation_settled": true, "thickest_mixed_layer_angstrom": 0.0, "contact_atoms": 90, "contact_atoms_over_3.6_angstrom_from_the_semiconductors": 60, "structure_from_the_learned_potential": {"lattice_angstrom": [[-7.861, 0.0, 0.0], [-3.93, -11.122, 0.0], [-3.834, -0.804, 43.38]], "species": ["Si", "Si", "Si", "Si", "Si", "Si", "Si", "Mo", "Si", "Si", "Mo", "Si", "Mo", "Mo", "Mo", "Si", "Si", "Si", "Mo", "Si", "Si", "Mo", "Si", "Si", "Mo", "Mo", "Si", "Mo", "Si", "Si", "P", "Ga", "P", "Ga", "Ga", "P", "P", "Ga", "As", "Ga", "Ga", "As", "Ga", "As", "As", "Ga", "P", "P", "P", "P", "Ga", "Ga", "Ga", "Ga", "Ga", "Ga", "Ga", "Ga", "As", "As", "As", "As", "Ga", "P", "Ga", "P", "Ga", "P", "Ga", "P", "As", "Ga", "As", "Ga", "As", "Ga", "As", "Ga", "Ga", "P", "Ga", "P", "Ga", "P", "Ga", "P", "As", "Ga", "As", "Ga", "As", "Ga", "As", "Ga", "Ga", "P", "Ga", "P", "Ga", "P", "Ga", "P", "As", "Ga", "As", "Ga", "As", "Ga", "As", "Ga", "Ga", "P", "Ga", "P", "Ga", "P", "Ga", "P", "As", "As", "As", "As", "Ga", "Ga", "Ga", "Ga", "Ga", "Ga", "Ga", "Ga", "P", "P", "P", "P", "As", "Ga", "As", "As", "Ga", "Ga", "Ga", "As", "Ga", "P", "Ga", "Ga", "Ga", "P", "P", "P", "Si", "Si", "Si", "Si", "Mo", "Si", "Mo", "Si", "Mo", "Si", "Mo", "Si", "Mo", "Si", "Si", "Si", "Mo", "Mo", "Mo", "Si", "Mo", "Mo", "Si", "Si", "Si", "Si", "Si", "Si", "Si", "Si", "Mo", "Mo", "Mo", "Mo", "Mo", "Si", "Si", "Si", "Si", "Si", "Si", "Si", "Si", "Si", "Si", "Mo", "Mo", "Mo", "Mo", "Mo", "Si", "Si", "Si", "Si", "Si", "Si", "Si", "Si", "Si", "Si"], "cartesian_positions_angstrom": [[-7.866, -3.673, -18.337], [-2.59, -3.672, -18.331], [-6.504, -10.34, -18.316], [-3.93, -10.341, -18.31], [-6.514, -5.917, -18.299], [-3.959, -5.905, -18.273], [-10.452, -8.122, -18.252], [-9.155, -10.339, -18.299], [-6.522, -1.444, -18.251], [-3.93, -1.446, -18.255], [-9.152, -5.911, -18.293], [-7.848, -8.124, -18.231], [-5.224, -8.12, -18.304], [-1.291, -1.448, -18.298], [-5.248, -3.673, -18.27], [-7.809, -10.332, -16.18], [-7.798, -5.905, -16.142], [-3.857, -3.628, -16.124], [-9.206, -3.695, -16.111], [-2.629, -5.917, -16.113], [-10.481, -10.366, -16.108], [-5.214, -10.351, -16.098], [-6.678, -3.648, -16.068], [-3.975, -8.108, -16.044], [-5.193, -1.444, -16.035], [-5.21, -5.86, -16.026], [-2.558, -1.456, -15.997], [-9.193, -8.137, -15.939], [-7.9, -1.472, -15.945], [-6.484, -8.134, -15.603], [-5.364, -3.583, -14.262], [-8.702, -6.43, -13.845], [-6.203, -9.671, -13.777], [-3.975, -10.763, -13.767], [-4.295, -0.027, -13.754], [-1.869, -4.315, -13.722], [-9.835, -9.412, -13.705], [-3.904, -5.621, -13.74], [-7.84, -1.341, -11.968], [-5.847, -2.744, -11.856], [-1.889, -2.881, -11.856], [-3.852, -1.406, -11.798], [-5.85, -8.439, -11.733], [-7.8, -7.013, -11.702], [-3.952, -6.947, -11.698], [-9.818, -8.36, -11.606], [-5.917, -4.125, -9.896], [-1.965, -4.145, -9.833], [-5.864, -9.791, -9.804], [-9.828, -9.797, -9.762], [-7.845, -0.022, -9.862], [-7.868, -5.476, -9.825], [-3.908, 0.018, -9.808], [-3.952, -5.459, -9.796], [-5.894, -2.82, -7.875], [-5.878, -8.392, -7.861], [-1.961, -2.835, -7.843], [-9.821, -8.387, -7.843], [-7.847, -6.952, -7.882], [-7.861, -1.409, -7.87], [-3.925, -6.937, -7.862], [-3.922, -1.404, -7.846], [-7.853, -5.526, -5.897], [-9.826, -9.733, -5.889], [-3.931, -5.515, -5.885], [-5.893, -9.733, -5.9], [-7.86, -11.075, -5.888], [-5.895, -4.173, -5.913], [-3.929, -11.079, -5.899], [-1.96, -4.184, -5.892], [-7.861, -6.951, -3.931], [-9.826, -8.391, -3.931], [-3.93, -6.951, -3.931], [-5.896, -8.391, -3.931], [-3.93, -1.39, -3.931], [-5.896, -2.83, -3.931], [-7.861, -1.39, -3.931], [-1.965, -2.83, -3.931], [-7.861, -5.512, -1.965], [-9.826, -9.732, -1.965], [-3.93, -5.512, -1.965], [-5.896, -9.732, -1.965], [-7.861, -11.073, -1.965], [-5.896, -4.171, -1.965], [-3.93, -11.073, -1.965], [-1.965, -4.171, -1.965], [-7.861, -6.951, 0.0], [-9.826, -8.391, 0.0], [-3.93, -6.951, 0.0], [-5.896, -8.391, 0.0], [-3.93, -1.39, 0.0], [-5.896, -2.83, 0.0], [-7.861, -1.39, 0.0], [-1.965, -2.83, 0.0], [-7.861, -5.512, 1.965], [-9.826, -9.732, 1.965], [-3.93, -5.512, 1.965], [-5.896, -9.732, 1.965], [-7.861, -11.073, 1.965], [-5.896, -4.171, 1.965], [-3.93, -11.073, 1.965], [-1.965, -4.171, 1.965], [-7.861, -6.951, 3.931], [-9.826, -8.391, 3.931], [-3.93, -6.951, 3.931], [-5.896, -8.391, 3.931], [-3.93, -1.39, 3.931], [-5.896, -2.83, 3.931], [-7.861, -1.39, 3.931], [-1.965, -2.83, 3.931], [-7.868, -5.525, 5.907], [-9.83, -9.743, 5.893], [-3.932, -5.514, 5.892], [-5.9, -9.736, 5.9], [-7.862, -11.084, 5.89], [-5.904, -4.181, 5.884], [-3.938, -11.084, 5.898], [-1.966, -4.172, 5.903], [-3.933, -1.409, 7.848], [-3.932, -6.953, 7.855], [-7.867, -1.39, 7.876], [-7.874, -6.963, 7.888], [-5.908, -2.836, 7.838], [-9.834, -8.396, 7.85], [-5.902, -8.377, 7.857], [-1.963, -2.849, 7.887], [-3.942, 0.065, 9.776], [-7.871, 0.075, 9.825], [-3.954, -5.534, 9.83], [-7.859, -5.575, 9.892], [-5.929, -4.209, 9.78], [-5.915, -9.731, 9.822], [-9.824, -9.701, 9.836], [-1.962, -4.218, 9.858], [-3.948, -1.466, 11.647], [-5.944, -2.78, 11.646], [-7.901, -1.375, 11.779], [-3.958, -7.018, 11.778], [-9.782, -8.332, 11.811], [-1.974, -2.848, 11.821], [-5.871, -8.487, 11.848], [-7.771, -6.945, 11.963], [-4.264, -0.249, 13.673], [-2.076, -4.299, 13.682], [-7.814, 0.075, 13.721], [-4.145, -5.611, 13.74], [-7.777, -5.238, 13.742], [-9.798, -9.658, 13.72], [-5.765, -3.839, 13.729], [-6.139, -10.022, 13.825], [-6.454, -8.845, 15.772], [-2.49, -2.245, 15.97], [-7.768, -6.755, 15.978], [-7.814, -2.25, 15.984], [-5.148, -2.28, 15.971], [-2.502, -6.728, 16.038], [-1.196, -0.025, 16.062], [-3.857, -8.874, 16.078], [-9.079, -4.469, 16.08], [-6.47, -4.486, 16.076], [-9.128, -8.95, 16.092], [-6.467, -0.053, 16.097], [-5.098, -6.661, 16.122], [-3.804, -0.016, 16.137], [-3.788, -4.474, 16.153], [-6.426, -2.25, 18.234], [-9.05, -6.7, 18.301], [-1.205, -2.251, 18.301], [-5.146, -8.928, 18.316], [-3.839, -2.254, 18.252], [-5.136, -4.47, 18.308], [-5.132, -0.036, 18.302], [-6.434, -6.707, 18.272], [-3.835, -6.707, 18.283], [-7.753, -8.926, 18.276], [-10.366, -8.925, 18.29], [-7.781, -0.022, 18.29], [-2.49, -0.026, 18.305], [-2.482, -4.48, 18.313], [-7.763, -4.475, 18.314], [-9.066, -8.929, 20.566], [-5.135, -6.7, 20.567], [-9.064, -4.479, 20.568], [-5.135, -2.253, 20.558], [-1.206, -0.03, 20.566], [-3.846, -8.925, 20.552], [-7.766, -6.706, 20.557], [-3.841, -4.477, 20.555], [-7.767, -2.252, 20.553], [-3.84, -0.028, 20.558], [-6.433, -8.925, 20.568], [-2.498, -6.706, 20.557], [-6.428, -4.478, 20.56], [-2.499, -2.252, 20.557], [-6.431, -0.028, 20.559], [-5.133, -0.032, 22.818], [-5.133, -8.926, 22.835], [-9.066, -6.699, 22.826], [-5.137, -4.483, 22.821], [-1.203, -2.253, 22.829], [-7.77, -0.027, 22.821], [-7.773, -8.927, 22.844], [-3.839, -6.707, 22.818], [-7.773, -4.476, 22.822], [-3.835, -2.252, 22.82], [-2.494, -0.027, 22.818], [-10.364, -8.929, 22.827], [-6.433, -6.709, 22.819], [-2.495, -4.477, 22.818], [-6.429, -2.251, 22.821]]}, "structure_relaxed_in_r2scan": {"lattice_angstrom": [[-7.861, 0.0, 0.0], [-3.93, -11.122, 0.0], [-3.821, -0.82, 43.372]], "species": ["Si", "Si", "Si", "Si", "Si", "Si", "Si", "Mo", "Si", "Si", "Mo", "Si", "Mo", "Mo", "Mo", "Si", "Si", "Si", "Mo", "Si", "Si", "Mo", "Si", "Si", "Mo", "Mo", "Si", "Mo", "Si", "Si", "P", "Ga", "P", "Ga", "Ga", "P", "P", "Ga", "As", "Ga", "Ga", "As", "Ga", "As", "As", "Ga", "P", "P", "P", "P", "Ga", "Ga", "Ga", "Ga", "Ga", "Ga", "Ga", "Ga", "As", "As", "As", "As", "Ga", "P", "Ga", "P", "Ga", "P", "Ga", "P", "As", "Ga", "As", "Ga", "As", "Ga", "As", "Ga", "Ga", "P", "Ga", "P", "Ga", "P", "Ga", "P", "As", "Ga", "As", "Ga", "As", "Ga", "As", "Ga", "Ga", "P", "Ga", "P", "Ga", "P", "Ga", "P", "As", "Ga", "As", "Ga", "As", "Ga", "As", "Ga", "Ga", "P", "Ga", "P", "Ga", "P", "Ga", "P", "As", "As", "As", "As", "Ga", "Ga", "Ga", "Ga", "Ga", "Ga", "Ga", "Ga", "P", "P", "P", "P", "As", "Ga", "As", "As", "Ga", "Ga", "Ga", "As", "Ga", "P", "Ga", "Ga", "Ga", "P", "P", "P", "Si", "Si", "Si", "Si", "Mo", "Si", "Mo", "Si", "Mo", "Si", "Mo", "Si", "Mo", "Si", "Si", "Si", "Mo", "Mo", "Mo", "Si", "Mo", "Mo", "Si", "Si", "Si", "Si", "Si", "Si", "Si", "Si", "Mo", "Mo", "Mo", "Mo", "Mo", "Si", "Si", "Si", "Si", "Si", "Si", "Si", "Si", "Si", "Si", "Mo", "Mo", "Mo", "Mo", "Mo", "Si", "Si", "Si", "Si", "Si", "Si", "Si", "Si", "Si", "Si"], "cartesian_positions_angstrom": [[-7.852, -3.661, -18.324], [-2.58, -3.656, -18.311], [-6.494, -10.334, -18.308], [-3.91, -10.336, -18.306], [-6.509, -5.907, -18.295], [-3.942, -5.89, -18.249], [-10.446, -8.099, -18.246], [-9.146, -10.316, -18.3], [-6.509, -1.422, -18.254], [-3.916, -1.428, -18.248], [-9.146, -5.898, -18.279], [-7.85, -8.115, -18.223], [-5.222, -8.116, -18.273], [-1.271, -1.433, -18.299], [-5.23, -3.663, -18.252], [-7.795, -10.318, -16.166], [-7.801, -5.884, -16.131], [-3.827, -3.601, -16.096], [-9.18, -3.68, -16.125], [-2.634, -5.886, -16.064], [-10.466, -10.375, -16.068], [-5.196, -10.365, -16.073], [-6.665, -3.604, -16.056], [-3.966, -8.098, -16.041], [-5.175, -1.407, -16.048], [-5.204, -5.856, -16.01], [-2.547, -1.436, -16.013], [-9.205, -8.104, -15.949], [-7.882, -1.451, -15.982], [-6.501, -8.075, -15.64], [-5.322, -3.597, -14.26], [-8.726, -6.455, -13.813], [-6.316, -9.575, -13.876], [-4.055, -10.66, -13.731], [-4.413, 0.001, -13.782], [-1.857, -4.346, -13.732], [-9.886, -9.361, -13.682], [-3.924, -5.679, -13.743], [-7.853, -1.329, -11.99], [-5.83, -2.747, -11.898], [-1.907, -2.885, -11.877], [-3.846, -1.367, -11.834], [-5.851, -8.494, -11.754], [-7.789, -7.04, -11.683], [-3.969, -6.959, -11.694], [-9.832, -8.351, -11.568], [-5.917, -4.108, -9.901], [-1.97, -4.139, -9.842], [-5.862, -9.802, -9.799], [-9.835, -9.806, -9.75], [-7.85, -0.042, -9.869], [-7.866, -5.466, -9.837], [-3.91, 0.017, -9.824], [-3.963, -5.45, -9.806], [-5.896, -2.825, -7.877], [-5.882, -8.392, -7.868], [-1.964, -2.843, -7.848], [-9.824, -8.386, -7.841], [-7.85, -6.946, -7.886], [-7.864, -1.413, -7.865], [-3.928, -6.933, -7.866], [-3.925, -1.404, -7.855], [-7.854, -5.524, -5.9], [-9.826, -9.732, -5.888], [-3.931, -5.515, -5.888], [-5.894, -9.731, -5.902], [-7.859, -11.075, -5.896], [-5.894, -4.174, -5.911], [-3.931, -11.076, -5.903], [-1.961, -4.184, -5.892], [-7.861, -6.951, -3.931], [-9.826, -8.391, -3.931], [-3.93, -6.951, -3.931], [-5.896, -8.391, -3.931], [-3.93, -1.39, -3.931], [-5.896, -2.83, -3.931], [-7.861, -1.39, -3.931], [-1.965, -2.83, -3.931], [-7.861, -5.512, -1.965], [-9.826, -9.732, -1.965], [-3.93, -5.512, -1.965], [-5.896, -9.732, -1.965], [-7.861, -11.073, -1.965], [-5.896, -4.171, -1.965], [-3.93, -11.073, -1.965], [-1.965, -4.171, -1.965], [-7.861, -6.951, 0.0], [-9.826, -8.391, 0.0], [-3.93, -6.951, 0.0], [-5.896, -8.391, 0.0], [-3.93, -1.39, 0.0], [-5.896, -2.83, 0.0], [-7.861, -1.39, 0.0], [-1.965, -2.83, 0.0], [-7.861, -5.512, 1.965], [-9.826, -9.732, 1.965], [-3.93, -5.512, 1.965], [-5.896, -9.732, 1.965], [-7.861, -11.073, 1.965], [-5.896, -4.171, 1.965], [-3.93, -11.073, 1.965], [-1.965, -4.171, 1.965], [-7.861, -6.951, 3.931], [-9.826, -8.391, 3.931], [-3.93, -6.951, 3.931], [-5.896, -8.391, 3.931], [-3.93, -1.39, 3.931], [-5.896, -2.83, 3.931], [-7.861, -1.39, 3.931], [-1.965, -2.83, 3.931], [-7.876, -5.516, 5.908], [-9.838, -9.74, 5.89], [-3.939, -5.509, 5.896], [-5.907, -9.732, 5.897], [-7.868, -11.08, 5.897], [-5.91, -4.176, 5.882], [-3.946, -11.078, 5.9], [-1.974, -4.168, 5.901], [-3.948, -1.407, 7.849], [-3.952, -6.945, 7.856], [-7.881, -1.391, 7.867], [-7.892, -6.958, 7.876], [-5.92, -2.834, 7.841], [-9.854, -8.392, 7.851], [-5.919, -8.371, 7.857], [-1.978, -2.851, 7.894], [-3.975, 0.074, 9.781], [-7.904, 0.083, 9.813], [-3.973, -5.526, 9.842], [-7.876, -5.556, 9.875], [-5.946, -4.193, 9.785], [-5.945, -9.729, 9.81], [-9.854, -9.693, 9.831], [-1.983, -4.207, 9.867], [-3.971, -1.45, 11.652], [-5.996, -2.738, 11.637], [-7.954, -1.332, 11.783], [-3.989, -7.006, 11.787], [-9.804, -8.317, 11.801], [-2.007, -2.854, 11.846], [-5.888, -8.513, 11.853], [-7.785, -6.937, 11.927], [-4.392, -0.303, 13.714], [-2.148, -4.325, 13.68], [-7.875, 0.189, 13.682], [-4.26, -5.604, 13.749], [-7.846, -5.222, 13.707], [-9.824, -9.627, 13.733], [-5.809, -3.805, 13.72], [-6.234, -10.014, 13.877], [-6.443, -8.792, 15.778], [-2.46, -2.249, 15.97], [-7.734, -6.731, 15.933], [-7.771, -2.251, 16.017], [-5.128, -2.266, 15.984], [-2.476, -6.714, 16.074], [-1.176, -0.051, 16.043], [-3.832, -8.869, 16.063], [-9.034, -4.471, 16.081], [-6.418, -4.502, 16.043], [-9.101, -8.937, 16.122], [-6.462, -0.04, 16.06], [-5.06, -6.658, 16.15], [-3.803, -0.014, 16.132], [-3.756, -4.468, 16.119], [-6.394, -2.251, 18.236], [-9.013, -6.692, 18.316], [-1.176, -2.261, 18.302], [-5.12, -8.944, 18.318], [-3.816, -2.258, 18.24], [-5.098, -4.46, 18.334], [-5.115, -0.043, 18.315], [-6.399, -6.703, 18.271], [-3.808, -6.708, 18.285], [-7.731, -8.932, 18.258], [-10.342, -8.921, 18.278], [-7.752, -0.031, 18.276], [-2.466, -0.033, 18.292], [-2.455, -4.487, 18.296], [-7.721, -4.478, 18.306], [-9.04, -8.928, 20.574], [-5.107, -6.705, 20.572], [-9.035, -4.479, 20.577], [-5.108, -2.251, 20.573], [-1.179, -0.036, 20.567], [-3.817, -8.93, 20.546], [-7.737, -6.71, 20.552], [-3.812, -4.477, 20.553], [-7.739, -2.256, 20.549], [-3.815, -0.03, 20.546], [-6.408, -8.926, 20.56], [-2.471, -6.706, 20.554], [-6.402, -4.476, 20.559], [-2.475, -2.254, 20.551], [-6.407, -0.032, 20.557], [-5.108, -0.031, 22.824], [-5.11, -8.926, 22.833], [-9.039, -6.701, 22.839], [-5.111, -4.486, 22.826], [-1.176, -2.258, 22.833], [-7.745, -0.028, 22.82], [-7.748, -8.931, 22.845], [-3.816, -6.711, 22.822], [-7.747, -4.479, 22.824], [-3.807, -2.256, 22.812], [-2.472, -0.027, 22.807], [-10.34, -8.93, 22.818], [-6.409, -6.709, 22.814], [-2.471, -4.478, 22.815], [-6.405, -2.254, 22.816]]}}], "notes_on_the_results": {"notes": ["the chemical potentials given are in the middle of the range that the two crystals allow; the search could add or remove atoms at those, as if from a reservoir, and the interface energy includes what that gained; had the two crystals been their only source, with pure elements left over, the same cells would give about 2.3 J/m², or less if those elements reacted in turn"]}, "run_times": ["structure search with the learned potential PET-MAD, 6 runs (151 to 220 atoms): 546 to 913 s each on 16 vCPUs (AMD EPYC, Intel Xeon).", "r²SCAN relaxation in our DFT code, 2 runs (210 atoms): 350 to 435 s each on 16 vCPUs (AMD EPYC).", "r²SCAN single point in our DFT code (210 atoms): 211 s on 60 vCPUs (AMD EPYC).", "r²SCAN single point in our DFT code (210 atoms): 90 s on 60 vCPUs (AMD EPYC)."]}